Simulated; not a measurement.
{"formula": "Ba2IrF8", "space_group": "C2/m", "property": "refractive index and optical absorption", "method": {"name": "r²SCAN by independent particles, moved to HSE06's gap, without excitons, local fields, phonons or spin–orbit coupling", "program": "dft", "known_error": "We have no test on magnets, and in our tests on 54 other crystals with direct gaps over 1.2 eV, it missed the refractive index measured below the gap by 3% on average."}, "notes": ["Spin–orbit coupling, which is left out, may change the gap and this spectrum.", "The onsets share the error of HSE06's gap. In our one test on a magnet of a 4d or 5d metal HSE06's gap was about 2 eV wider than the measured one, and in 44 magnetic insulators of 3d metals it missed by 0.7 eV on average.", "The remaining notes are on the crystal's structure and ground state.", "The magnetic orders were compared without spin–orbit coupling, which is strong on Ir, and can change which is lowest.", "r²SCAN can choose the wrong magnetic order, or give one to a crystal that really has none."], "caution": "Some of these results are doubtful; see the notes after them.", "structure": {"cell": {"a": 10.709, "b": 8.011, "c": 4.929, "beta": 109.76}, "sites": [["Ba", "4i", 0.3355, 0, 0.6393], ["Ir", "2a", 0, 0, 0], ["F", "4i", 0.1099, 0, 0.765], ["F", "4i", 0.411, 0, 0.1932], ["F", "8j", 0.1195, 0.1693, 0.2427]], "relaxed_in": "r²SCAN", "starting_structure": "a calculated one from the Alexandria database"}, "values": {"refractive_index_at_long_wavelengths": 1.55, "electronic_permittivity": 2.4, "refractive_index_at_589_nm": 1.57, "refractive_index_at_589_nm_by_polarisation": {"at 10° from b": 1.54, "at 35° from c": 1.56, "at 18° from a": 1.61}, "birefringence_at_long_wavelengths": 0.055, "birefringence_at_589_nm": 0.07, "abbe_number": null, "onset_of_direct_absorption_at_1_per_μm_eV": 3.28, "onset_above_band_gap_eV": 1.11, "onset_of_direct_absorption_at_10_per_μm_eV": 5.62, "direct_absorption_at_589_nm_per_μm": 0, "efficiency_of_an_ideal_solar_cell_0.5_μm_thick_by_direct_absorption_percent": 1.7}, "ground_state": {"method": "r²SCAN", "program": "dft", "energy_above_hull_meV_per_atom": 49, "magnetic_order": "antiferromagnetic"}, "notes_on_the_results": {"notes": ["Every transition is moved up by 1.62 eV, which makes the least direct gap 2.19 eV, as in HSE06. That is also its band gap, to within 0.02 eV.", "The transition across r²SCAN's least direct gap is forbidden or nearly so: its Kane energy 2|p|²/m is under 0.01 eV. No transition at that point up to 3.0 eV higher has a mean Kane energy of 1 eV.", "Direct absorption that is under 1 per μm, but can still matter in a thick piece, begins at the least direct gap of 2.19 eV.", "Some polarisation reaches 1 per μm at 2.19 eV, and each has done so by 5.13 eV. But they don't all reach it at once until 6.22 eV.", "Up to 9 eV, the mean ε₂, smoothed, has peaks of 0.98 at 5.7 eV, 1.2 at 6.2 eV and 1.2 at 8.8 eV.", "The mean index doesn't rise from 656 nm to 486, where it is 1.56 and 1.55, so it has no Abbe number.", "Sunlight (AM1.5G) offers 11.0 mA/cm² above the band gap of 2.18 eV, of which a film 500 nm thick on a mirror, with no reflection at its front, absorbs 1.0. With only the radiative loss of a perfect absorber with that gap, a film's efficiency would be 1.7%. That is as uncertain as the absorption near the edge.", "The shift exceeds the gap that it corrects, so the strength of the absorption near the edge is uncertain. Where that absorption is strong, the index is uncertain too, even at long wavelengths. In a magnet one shift for all transitions is crude, and those within an ion's own shell, which colour many such crystals, are missing. If p, d or f levels of Ir form a band edge, spin–orbit coupling mixes them, which can brighten a weak or forbidden transition, though not one that parity forbids, and can shrink the spread between polarisations.", "The remaining notes are on the crystal's structure and ground state.", "Without a U, the gap in r²SCAN of a compound with moments on an open d shell can be several times too narrow."]}, "run_times": {"this_property": ["HSE06 single point with band energies (22 atoms, 18 k-points, bands at 6 k-points, spin-polarised): 64 s on 16 vCPUs (AMD EPYC).", "r²SCAN single point with independent-particle optics, 2 runs (22 atoms, 112 k-points, spin-polarised): 64 s (1 k-point for the optics, 61 empty bands) and 65 min (109 empty bands) on 16 vCPUs (AMD EPYC).", "Together these used 18 vCPU-hours."]}}